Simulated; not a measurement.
{"material": "amorphous Sn₆₉Ga₃₁ oxide", "family": "amorphous oxide semiconductors", "design": {"base": "Sn", "second": "Ga", "second_percent": 31, "third": null, "third_percent": 0, "fourth": null, "fourth_percent": 0}, "nominal_atomic_percent": {"Ga": 10.9, "O": 64.85, "Sn": 24.25}, "method": "One cell of this glass, which learned potentials quenched from the melt and DFT then relaxed. One cell's values scatter about the glass's. Springs kept the hot anions from pairing. So fast a quench leaves more disorder than a real glass has, and the composition may really crystallise or unmix. VASP then calculated the cells in r²SCAN+rVV10 at one k-point, without spin. A cell counts as relaxed if no force is over 0.15 eV/Å. A learned potential proposes how the ions follow a strain or a field, and directions in which it slides are pinned. That can leave one cell's modulus a fifth too high. The moduli are Voigt's averages, an upper bound. Neighbours are counted within 1.32 times the cation's usual distance to its three nearest anions, and their means are over the cations. The mean bond length averages each kind of bond's median. The formation energy is from the elements' crystals and molecules, whose runs had their own cutoff and k-meshes, with no correction. The electrons' responses are plain r²SCAN's. ε∞ is from our DFT code, by perturbation theory on a 3×3×3 mesh, with the cells as VASP had relaxed them. The ions' part of κ is VASP's, with Born charges from a finite field at one k-point. The spectrum is VASP's, of independent electrons on a 3×3×3 mesh, with the empty bands raised by HSE06's shift. Tauc's line is fitted where α is 30,000 to 200,000 per cm, and no gap is given where it ends well below the cells' lowest transitions. The index is at 633 nm, from our DFT code's ε∞, with that spectrum's dispersion.", "check_against_measurements": {"summary": "Against measurements on dense films and bulk glasses of oxides and oxynitrides, this method's mean error, and its root-mean-square error in a change, were: density 1% low and 5% (45 cases); Young's modulus 18% low and 21% (29 cases); index 1% high and 3% (34 cases); dielectric constant κ 3% low and 37% (76 cases); Tauc gap 13% low and 23% (31 cases, and 1 with no value). Over amorphous materials of all sorts, they were 1% high and 2% for 50 bond lengths, and 1% high and 13% for 53 coordination numbers. No formation energy or thermal conductivity was compared. Those cases had ε∞ from VASP's finite field at one k-point, so the index and κ with our DFT code's ε∞ haven't been compared with measurements.", "properties": {"density": {"bar": "met", "least_change_taken_as_resolved": "12%"}, "Young's modulus": {"bar": "missed, with an error in a change of 21% (23% among films), against a bar of 11% and 64% for predicting no change", "least_change_taken_as_resolved": "26%"}, "refractive index": {"bar": "missed, with an error in a change of 4.1% among films, against a bar of 3.5% and 19% for predicting no change", "least_change_taken_as_resolved": "7%"}, "dielectric constant κ": {"bar": "missed, with an error in a change of 37% (45% among films), against a bar of 15% and 90% for predicting no change", "least_change_taken_as_resolved": "57%"}, "mean bond length": {"bar": "missed, with an error in a change of 2.7% among films, against a bar of 2% and 22% for predicting no change", "least_change_taken_as_resolved": "4%"}, "mean coordination number": {"bar": "missed, with an error in a change of 13% (15% among films), against a bar of 10% and 69% for predicting no change", "least_change_taken_as_resolved": "17%"}}}, "atoms_in_the_cell": {"Ga": 12, "O": 66, "Sn": 24}, "density_g_per_cm3": 6.129, "mean_coordination": 5.5, "mean_bond_length_angstrom": 2.019, "formation_energy_ev_per_atom": -1.794, "static_dielectric_constant": 13.614, "refractive_index": 2.067, "electronic_dielectric_constant": 4.079, "hse06_gap_between_levels_at_gamma_ev": 2.407, "failures": ["It gave no elastic constants. They came out unstable, which this method's noise can cause."], "structure_from_the_learned_potential": {"cubic_cell_side_angstrom": 10.901, "positions_angstrom": {"Ga": [[2.531, 7.062, 10.715], [1.682, 1.384, 9.169], [4.602, 4.704, 10.341], [10.331, 6.381, 2.875], [10.692, 9.486, 10.368], [8.242, 6.715, 6.521], [5.948, 1.767, 5.635], [4.655, 9.127, 6.168], [3.554, 3.442, 7.504], [5.95, 2.437, 8.967], [9.649, 4.61, 0.143], [9.848, 9.719, 2.409]], "O": [[9.374, 5.275, 6.297], [0.578, 6.257, 4.342], [4.364, 4.806, 4.521], [5.827, 8.508, 4.846], [1.651, 7.587, 6.571], [10.9, 5.385, 1.413], [8.662, 5.714, 3.326], [8.39, 10.105, 9.373], [5.978, 9.054, 10.313], [9.225, 9.326, 0.692], [2.028, 9.743, 3.449], [1.13, 5.649, 8.392], [5.262, 6.486, 10.368], [5.277, 10.892, 5.433], [0.59, 2.477, 2.289], [5.264, 0.594, 9.648], [8.624, 8.51, 6.381], [4.002, 4.956, 8.486], [0.266, 9.506, 5.697], [6.934, 5.856, 5.456], [1.912, 1.429, 4.869], [10.097, 1.181, 6.03], [10.889, 3.31, 10.735], [4.465, 10.293, 2.938], [2.097, 1.977, 0.036], [9.217, 2.905, 3.777], [3.11, 7.945, 9.101], [8.242, 3.841, 1.147], [10.022, 3.129, 8.084], [7.048, 1.061, 3.857], [5.054, 2.406, 7.289], [10.891, 8.94, 8.652], [8.34, 9.454, 3.767], [3.432, 10.428, 0.23], [6.735, 3.723, 3.403], [8.975, 0.988, 1.157], [7.467, 2.827, 6.094], [2.616, 4.304, 2.702], [5.485, 9.492, 7.756], [7.882, 0.039, 6.663], [0.575, 3.779, 5.182], [3.048, 6.998, 4.155], [6.692, 9.382, 1.77], [2.581, 4.731, 6.402], [7.337, 7.222, 8.102], [4.497, 2.22, 4.585], [1.195, 8.245, 0.29], [2.73, 5.24, 0.036], [3.617, 7.872, 1.171], [5.316, 4.355, 1.337], [6.434, 1.217, 1.041], [6.373, 4.259, 9.497], [4.439, 7.206, 6.558], [7.481, 6.721, 0.708], [0.093, 0.546, 9.742], [2.941, 9.759, 5.895], [3.723, 1.915, 2.157], [9.13, 5.608, 9.679], [2.575, 10.7, 8.5], [7.623, 1.76, 8.987], [0.551, 10.454, 1.255], [10.756, 8.193, 3.006], [4.383, 2.866, 10.034], [1.912, 2.69, 7.913], [5.82, 6.705, 2.764], [10.201, 0.223, 3.617]], "Sn": [[2.207, 5.085, 4.477], [5.653, 7.803, 1.005], [7.859, 2.164, 2.368], [1.534, 3.929, 1.052], [5.126, 6.626, 4.702], [4.569, 3.489, 3.022], [0.126, 1.976, 4.274], [6.357, 10.075, 3.641], [2.325, 9.427, 1.551], [0.429, 4.246, 7.207], [3.421, 0.377, 4.324], [9.337, 10.266, 5.323], [8.235, 4.319, 4.883], [7.083, 5.265, 2.037], [1.4, 8.178, 4.572], [8.737, 1.842, 7.401], [7.479, 10.499, 0.187], [7.487, 9.296, 7.878], [1.398, 9.413, 7.397], [0.021, 1.414, 0.669], [7.216, 6.011, 9.676], [4.374, 1.344, 0.432], [2.895, 6.405, 7.651], [4.283, 9.747, 9.362]]}}, "structure_relaxed_by_dft": {"cubic_cell_side_angstrom": 10.871, "positions_angstrom": {"Ga": [[2.463, 6.998, 10.656], [1.681, 1.373, 9.139], [4.581, 4.646, 10.33], [10.311, 6.39, 2.848], [10.566, 9.457, 10.276], [8.233, 6.71, 6.517], [5.991, 1.729, 5.631], [4.635, 9.115, 6.133], [3.57, 3.406, 7.472], [5.966, 2.409, 8.981], [9.622, 4.62, 0.114], [9.798, 9.701, 2.376]], "O": [[9.387, 5.282, 6.293], [0.571, 6.269, 4.332], [4.348, 4.79, 4.542], [5.807, 8.485, 4.799], [1.667, 7.56, 6.555], [0.016, 5.387, 1.388], [8.644, 5.719, 3.322], [8.371, 10.062, 9.33], [5.961, 8.95, 10.253], [9.145, 9.298, 0.666], [2.087, 9.72, 3.406], [1.165, 5.648, 8.435], [5.223, 6.439, 10.35], [5.259, 10.849, 5.401], [0.57, 2.465, 2.28], [5.388, 0.515, 9.75], [8.59, 8.514, 6.348], [4.021, 4.916, 8.467], [0.253, 9.468, 5.656], [6.921, 5.837, 5.462], [1.931, 1.452, 4.849], [10.101, 1.155, 6.056], [10.853, 3.306, 10.684], [4.508, 10.369, 2.862], [2.069, 1.953, 0.041], [9.211, 2.917, 3.791], [3.103, 7.924, 9.076], [8.239, 3.834, 1.153], [9.997, 3.146, 8.093], [7.112, 1.038, 3.908], [5.071, 2.341, 7.294], [10.81, 8.924, 8.553], [8.328, 9.398, 3.734], [3.388, 10.395, 0.225], [6.726, 3.719, 3.415], [8.93, 0.991, 1.14], [7.485, 2.836, 6.117], [2.597, 4.313, 2.71], [5.448, 9.507, 7.73], [7.817, 0.073, 6.632], [0.582, 3.777, 5.19], [3.052, 6.985, 4.146], [6.644, 9.366, 1.731], [2.583, 4.734, 6.399], [7.287, 7.219, 8.076], [4.537, 2.213, 4.571], [1.125, 8.205, 0.217], [2.722, 5.183, 0.044], [3.558, 7.837, 1.146], [5.302, 4.318, 1.338], [6.399, 1.249, 1.133], [6.372, 4.22, 9.505], [4.45, 7.194, 6.549], [7.454, 6.703, 0.706], [0.057, 0.544, 9.675], [2.912, 9.733, 5.846], [3.624, 1.952, 2.174], [9.089, 5.615, 9.607], [2.591, 10.666, 8.471], [7.656, 1.742, 9.038], [0.514, 10.439, 1.244], [10.79, 8.197, 2.935], [4.366, 2.785, 10.022], [1.907, 2.683, 7.882], [5.776, 6.657, 2.751], [10.154, 0.249, 3.602]], "Sn": [[2.186, 5.086, 4.479], [5.608, 7.764, 1.009], [7.855, 2.165, 2.39], [1.524, 3.889, 1.063], [5.121, 6.605, 4.698], [4.549, 3.497, 3.032], [0.137, 1.981, 4.275], [6.355, 10.051, 3.611], [2.23, 9.368, 1.494], [0.445, 4.259, 7.226], [3.433, 0.405, 4.27], [9.298, 10.253, 5.292], [8.234, 4.323, 4.891], [7.074, 5.248, 2.035], [1.427, 8.181, 4.552], [8.741, 1.826, 7.421], [7.384, 10.513, 0.135], [7.441, 9.284, 7.835], [1.393, 9.388, 7.357], [10.864, 1.415, 0.64], [7.167, 6.005, 9.645], [4.366, 1.305, 0.508], [2.923, 6.387, 7.644], [4.274, 9.698, 9.357]]}}, "run_times": ["r²SCAN response to a field in our DFT code, 4 runs (97 to 102 atoms): 27 to 29 s each on one H100."]}